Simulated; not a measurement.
{"formula": "Cs2AgClF8", "space_group": "Immm", "property": "Bader charges", "method": {"name": "r²SCAN, with Bader's analysis of the density", "program": "our DFT code", "known_error": "In our tests on over 100 crystals, our DFT code's and VASP's mean charges of an element differed by 0.01 e in the median, and by about 0.3 e at most, in perchlorates, where our DFT code's match a calculation with all the electrons."}, "notes": ["Sites are numbered by element in the order of the structure's list, and are given only where an element's atoms differ by 0.05 e or more.", "A Bader charge is not an oxidation state: in a salt it's usually smaller, and in an alloy it also counts how the atoms share the space.", "Our own script averages the atoms' charges, and gives any maximum of the density on a bond between two like atoms of a non-metal or metalloid to those atoms.", "The remaining notes are on the crystal's structure and ground state.", "r²SCAN puts Cu's and Ag's filled d levels too high, so such a compound's gap is typically 1 to 2 eV too narrow, and can close."], "structure": {"cell": {"a": 5.349, "b": 6.53, "c": 12.6}, "sites": [["Cs", "4i", 0, 0, 0.2183], ["Ag", "2b", 0, 0.5, 0.5], ["Cl", "2d", 0.5, 0, 0.5], ["F", "4g", 0, 0.2207, 0], ["F", "4j", 0.5, 0, 0.3551], ["F", "8l", 0, 0.2989, 0.389]], "relaxed_in": "r²SCAN", "starting_structure": "a calculated one, made by putting other elements into a structure from the Materials Project or the Crystallography Open Database and relaxing it with the learned potential PET-OMat"}, "values": {"mean_charges_e": {"Cs": 0.95, "Ag": 1.5, "Cl": 1.23, "F": -0.58}, "charges_of_unlike_sites_e": {"F1": -0.54, "F2": -0.54, "F3": -0.61}, "mean_basin_volumes_Å3": {"Cs": 33.3, "Ag": 14.4, "Cl": 16.1, "F": 15.1}}, "ground_state": {"method": "r²SCAN", "program": "our DFT code", "energy_above_hull_meV_per_atom": 11, "magnetic_order": "none"}, "run_times": {"this_property": ["Our DFT code, r²SCAN single point with Bader charges (12 atoms, 160 k-points): 25 s on 4 vCPUs (Intel Xeon)."]}}